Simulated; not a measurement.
{"formula": "BAs", "space_group": "F-43m", "property": "point defect", "of": {"defect": "C on As's site"}, "method": {"name": "r²SCAN supercell at one k-point, searched from several starting structures in PBEsol, corrected for its size, and set against HSE06's band edges, with the energies of the states that are stable or nearly so from a larger supercell of 128 atoms", "program": "VASP 6.6.1, with our DFT code for the band edges and the permittivity, and pydefect 0.10.1 for the correction", "known_error": "Twenty-four acceptors' levels were 0.26 eV from measured ones on average, and mostly too deep; formation energies were 0.5 eV off for Schottky and Frenkel pairs, nearly all in halides, and a like calculation of neutral oxygen vacancies was 0.8 eV off; those tests had no larger supercell, with which 21 acceptors' error fell from 0.22 to 0.16 eV."}, "notes": ["Charges from +1 to −1 were calculated, in a supercell of 54 atoms whose images lie 10.1 Å apart. There, at one mean-value k-point, away from Γ, VASP relaxed six defect structures with PBEsol, and then, with r²SCAN, the best at each charge that the defect held. A relaxation stops, often at its first step in the second functional, once it is predicted to gain under 4 meV more in the first or 8 meV in the second, and that gain is counted. One that runs out of steps may have up to 50 meV left. The size correction (after Kumagai and Oba) uses a static permittivity of 9.4.", "Only the nearest neighbours are listed, so longer bonds may be left out.", "The remaining notes are on the crystal's structure and ground state.", "The gap in r²SCAN is typically 20 to 30% too narrow, by our tests."], "structure": {"cell": {"a": 4.784}, "sites": [["B", "4a", 0, 0, 0], ["As", "4c", 0.25, 0.25, 0.25]], "relaxed_in": "r²SCAN", "starting_structure": "a measured one from the Crystallography Open Database"}, "values": {"host_band_gap_eV": 1.83, "stable_charges": [0, -1], "transition_levels": [{"charges": "0/-1", "above_valence_band_eV": 0.07, "below_conduction_band_eV": 1.76, "kind": "shallow acceptor"}], "formation_energy_with_fermi_level_at_valence_band_top_eV": {"0": 2.36, "-1": 2.44}, "formation_energy_with_fermi_level_in_mid_gap_eV": 1.52, "growth_for_these_energies": {"favours_the_defect": "most", "chemical_potentials_from_elements_at_0_K_eV": {"C": 0.0, "As": 0.0}, "in_equilibrium_with": ["the phases into which the crystal would decompose, in its place", "elemental C", "solid B₆As from the Materials Project"]}}, "ground_state": {"method": "r²SCAN", "program": "our DFT code", "energy_above_hull_meV_per_atom": 19, "magnetic_order": "none"}, "notes_on_the_results": {"notes": ["Aligned by the mean electrostatic potential, HSE06's valence-band top lies 0.30 eV below r²SCAN's, and its conduction-band bottom 0.16 eV above r²SCAN's, whose gap is 1.38 eV with the supercell's settings. Unless it is said below, a deep level stays put while those edges move, so its depth changes by that edge's shift.", "With r²SCAN, VASP also relaxed the states that are stable or nearly so in a larger supercell, of 128 atoms whose images lie 13.5 Å apart, and corrected them likewise. That changed their energies by −0.19 eV at −1. The results include those changes, while the structures and any other state's energy are the first cell's. Counting from the valence-band top, the first cell alone gave (0/−1) shallow, about 0.074 eV from the valence-band top by a hydrogen-like model. A still larger cell might move the formation energy by up to as much again, either way.", "The level (0/−1) is shallow: no deeper state of its hole was found by a search that began in PBEsol, and a hydrogen-like model with a calculated band mass of 0.47 free-electron masses binds it by roughly 0.074 eV.", "At a charge of −1, it has 4 B at 1.73 Å, where As had 4 B at 2.07 Å.", "These energies put the crystal 19 meV per atom above its competing phases of other formulas, which is within the functional's error, so it is taken as level with them, which narrows the chemical potentials' range or fixes them."]}, "run_times": {"this_property": ["Our DFT code, r²SCAN single point (2 atoms, 7×7×7 k-mesh): 3 s on 4 vCPUs (AMD EPYC).", "Our DFT code, HSE06 single point with band energies (2 atoms, 8×8×8 k-mesh, bands at 2 k-points): 8 s on 16 vCPUs (AMD EPYC).", "Our DFT code, r²SCAN single point with band energies (2 atoms, 9×9×9 k-mesh, bands at 4 k-points): 4 s on 4 vCPUs (AMD EPYC).", "Our DFT code, r²SCAN DFPT Γ-point phonons, permittivity and Born charges with their ground state (2 atoms, 7×7×7 k-mesh, 7×7×7 k-mesh for the density and further k-points of its own for the field's response): 9 s on 4 vCPUs (AMD EPYC).", "pydefect, finite-size charge corrections, 6 runs: 2 to 3 s each on 4 vCPUs, summing to 14 s.", "Its runs, timed or not, include those on the perfect crystal, and any on an element, but not those behind its hull of competing phases."]}}